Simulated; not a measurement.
{"formula": "ScZr2As", "space_group": "Cmcm", "property": "relaxed structure and formation energy", "method": {"name": "r²SCAN", "program": "dft", "known_error": "On compounds other than oxides and halides in our tests, it missed measured formation enthalpies by 0.06 eV per atom and volumes by 1.6% on average. Its competing phases and elements may have used any of our builds. Put on one zero, their energies agreed within 0.13 meV per atom in nine of ten, but about one magnetic run in fifty ended in another state."}, "notes": ["A learned potential took the relaxation's first steps, and DFT finished it. No distortion of lower symmetry was looked for, except any that an order of spins or orbitals brings, so the crystal may be unstable against one.", "The hull is built from a list of measured and predicted phases of these elements, in the same method. Most of those were relaxed by a learned potential and then loosely by DFT, which in a few left the potential's cell as it was.", "In our tests the cohesive energies of 22 transition metals missed by 0.4 eV per atom on average, and a compound carries its elements' errors in proportion.", "The states at the Fermi level are averaged over about 0.1 eV.", "The formation energy is relative to hcp Sc (ferromagnetic in r²SCAN, unlike the real metal; the moments lower that metal by about 40 meV per Sc atom), ω-Zr (lower in r²SCAN than its usual form) and black As (not its usual form).", "Our list of phases has no other structure of this formula, so none was compared."], "caution": "Some of these results are doubtful; see the notes after them.", "structure": {"cell": {"a": 3.621, "b": 10.726, "c": 8.709}, "sites": [["Sc", "4c", 0, 0.0651, 0.25], ["Zr", "8f", 0, 0.3627, 0.0418], ["As", "4c", 0, 0.7684, 0.25]], "relaxed_in": "r²SCAN", "before_relaxation": {"source": "a calculated one from the Alexandria database", "space_group": "Cmcm", "cell": {"a": 3.617, "b": 10.653, "c": 8.77}, "sites": [["Sc", "4c", 0, 0.0633, 0.25], ["Zr", "8f", 0, 0.3634, 0.0402], ["As", "4c", 0, 0.7689, 0.25]]}}, "values": {"formation_energy_eV_per_atom": -0.796, "energy_above_hull_meV_per_atom": 39, "cohesive_energy_eV_per_atom": 5.37, "band_gap_eV": 0.0, "states_at_fermi_level_per_eV_per_atom": 0.54, "unenhanced_sommerfeld_coefficient_mJ_per_K2_per_mol_of_atoms": 1.27, "density_g_per_cm3": 5.94, "volume_Å3_per_atom": 21.14, "magnetic_order": "antiferromagnetic", "kind_of_order_is_decided_in_this_method": true, "net_moment_μB_per_formula_unit": 0.0, "dimensions_of_bonding": 3, "is_polar": false, "nearest_neighbours_Å": {"Zr–As": 2.75, "Sc–As": 2.83}, "neighbours": {"Sc": "3 As (2 at 2.83 and 1 at 3.18 Å, the nearest two 79° apart), 10 Zr (4 at 3.21, 4 at 3.36 and 2 at 3.67 Å) and 2 Sc at 3.62 Å", "Zr": "3 As (2 at 2.75 and 1 at 2.90 Å), 6 Zr (3 at 3.03 to 3.11 and 3 at 3.62 to 3.63 Å) and 5 Sc (2 at 3.21, 2 at 3.36 and 1 at 3.67 Å)", "As": "6 Zr (4 at 2.75 and 2 at 2.90 Å) and 3 Sc (2 at 2.83 and 1 at 3.18 Å)"}, "lowest_mixture_of_other_formulas": [{"formula": "Zr3As", "space_group": "P4_2/n", "share_of_atoms": 0.449, "formation_energy_eV_per_atom": -0.834, "structure_is_from": "the Materials Project"}, {"formula": "Sc5As3", "space_group": "Pnma", "share_of_atoms": 0.367, "formation_energy_eV_per_atom": -1.244, "structure_is_from": "the Materials Project"}, {"formula": "ScZr8", "space_group": "P6/mmm", "share_of_atoms": 0.184, "formation_energy_eV_per_atom": -0.02, "structure_is_by_analogy": true}], "energy_above_that_mixture_meV_per_atom": 39}, "notes_on_the_results": {"notes": ["Through its 3 As, Sc shares edges with 2 Zr, and corners with 6 Sc (Sc–As–Sc 79 to 140°) and 14 Zr. Through its 3 As, Zr shares edges with 1 Sc and 3 Zr, and corners with 7 Sc and 9 Zr (Zr–As–Zr 82 to 139°).", "DFT often gives a metal weak moments that the real one lacks, so this one's may not be real."]}, "run_times": {"relaxation_and_ground_state": ["The learned potential PET-MAD, first guess at the structure, which DFT may not use (8 atoms): 11 s on 4 vCPUs (AMD EPYC).", "r²SCAN single point, 4 runs (8 atoms): from 11 s (81 k-points, spin-polarised) to 38 s (192 k-points, spin-polarised, light settings) on 4 vCPUs, summing to 94 s.", "r²SCAN single point, 9 runs (spin-polarised): from 8 s to 55 s (both of those: 16 atoms, 96 k-points, light settings) on 16 vCPUs, summing to 3.2 min.", "r²SCAN relaxation, 2 runs (spin-polarised, 8 steps): 17 s (16 atoms, 120 k-points) and 23 s (8 atoms, 240 k-points) on 16 vCPUs (AMD EPYC).", "r²SCAN single point with band energies (16 atoms, 288 k-points, bands at 143 k-points, spin-polarised): 37 s on 16 vCPUs (AMD EPYC).", "Together these used 78 vCPU-minutes."]}}